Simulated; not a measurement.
{"formula": "Mg2Ge", "space_group": "Fm-3m", "property": "lattice thermal conductivity", "of": {"temperature_K": 600}, "method": {"name": "the phonons' Boltzmann equation with three-phonon, four-phonon and isotope scattering, and wave-like tunnelling between branches, on forces from r²SCAN", "program": "The DFT code, phono3py 4.13 and FourPhonon 1.3, with our own scripts for the force constants", "known_error": "In our test of r²SCAN near 300 K on 44 crystals that are bonded in three dimensions, it lay typically 13% above single crystals' measured values and 50% above polycrystals', and one in ten was off by a factor of 2."}, "notes": ["The conductivity is a mean over directions, for the perfect lattice as it is at 0 K, whether or not that survives to this temperature.", "The force constants were fitted to the forces in 70 randomly displaced supercells, with Born charges found by perturbation theory with r²SCAN.", "The strongest bonds set the cubic forces' share, which says little of a loosely held atom.", "The carriers' medians are weighted by the heat that each mode carries, and that of the free path needn't be the product of the other two. These medians follow whichever modes still carry the heat, so more scattering can raise them.", "Branches are counted from the lowest at each wavevector.", "The phonons' mesh has 4,913 wavevectors, and a listed mode's share of the heat is that of all its equivalent wavevectors together. The modes nearest Γ also stand for the longer waves that the mesh misses, so their shares, and those of the lowest frequencies, depend on the mesh.", "Tunnelling between branches is in the conductivity, and is left out of the shares of the heat and of the medians. Tunnelling isn't calculated again for any figure in grains, with one isotope or without four-phonon scattering.", "The grains' walls are taken to scatter every phonon.", "Wavevectors q are in the reciprocal axes of the conventional cell."], "caution": "The crystal's structure or ground state is in some doubt; see the notes after the results.", "values": {"conductivity_W_per_m_K": 4.9, "isotopically_pure_conductivity_W_per_m_K": 5.0, "conductivity_in_100_nm_grains_W_per_m_K": 3.9, "lattice_thermal_diffusivity_mm2_per_s": 2.6, "isochoric_heat_capacity_MJ_per_m3_K": 1.89, "heat_carriers": {"median_free_path_nm": 6.5, "median_speed_km_per_s": 2.8, "median_lifetime_ps": 2.4, "percent_of_heat_capacity_that_carries_half_the_heat": 4.5}, "frequency_below_which_heat_is_carried_cm-1": {"50%": 102, "90%": 221}, "percent_of_heat_by_frequency_cm-1": {"0 to 25": 10, "25 to 50": 12, "50 to 75": 14, "75 to 100": 13, "100 to 125": 15, "125 to 150": 6, "150 to 175": 4, "175 to 200": 8, "200 to 225": 10, "225 to 250": 6, "over 250": 3}, "percent_of_heat_by_branch": {"1": 20, "2": 26, "3": 25, "4": 5, "5": 8, "6": 9, "7 to 9": 7}, "modes_that_carry_the_most_heat": [{"branch": 2, "at": "q = (1/17, 1/17, 1/17)", "equivalent_wavevectors": 8, "frequency_cm-1": 21, "speed_km_per_s": 3.8, "lifetime_ps": 64, "percent_of_heat": 3.8}, {"branch": 1, "at": "q = (1/17, 1/17, 1/17)", "equivalent_wavevectors": 8, "frequency_cm-1": 21, "speed_km_per_s": 3.8, "lifetime_ps": 64, "percent_of_heat": 3.8}, {"branch": 3, "at": "q = (1/17, 1/17, 1/17)", "equivalent_wavevectors": 8, "frequency_cm-1": 32, "speed_km_per_s": 6.0, "lifetime_ps": 20, "percent_of_heat": 3.0}, {"branch": 3, "at": "q = (2/17, 0, 0)", "equivalent_wavevectors": 6, "frequency_cm-1": 38, "speed_km_per_s": 6.0, "lifetime_ps": 26, "percent_of_heat": 2.8}, {"branch": 3, "at": "q = (3/17, 1/17, 1/17)", "equivalent_wavevectors": 24, "frequency_cm-1": 61, "speed_km_per_s": 5.7, "lifetime_ps": 8.0, "percent_of_heat": 2.3}, {"branch": 2, "at": "q = (2/17, 2/17, 0)", "equivalent_wavevectors": 12, "frequency_cm-1": 35, "speed_km_per_s": 3.8, "lifetime_ps": 23, "percent_of_heat": 1.6}, {"branch": 3, "at": "q = (2/17, 2/17, 0)", "equivalent_wavevectors": 12, "frequency_cm-1": 52, "speed_km_per_s": 5.7, "lifetime_ps": 8.8, "percent_of_heat": 1.4}, {"branch": 3, "at": "q = (4/17, 2/17, 0)", "equivalent_wavevectors": 24, "frequency_cm-1": 80, "speed_km_per_s": 5.2, "lifetime_ps": 5.8, "percent_of_heat": 1.2}], "heat_capacity_weighted_anharmonic_linewidth_percent_of_frequency": 2.6, "cubic_forces_at_classical_thermal_displacements_percent_of_harmonic": 28, "four_phonon_percent_of_heat_carrying_phonons_scattering": 14, "tunnelling_percent_of_conductivity": 5}, "structure": {"cell": {"a": 6.367}, "sites": [["Mg", "8c", 0.25, 0.25, 0.25], ["Ge", "4a", 0, 0, 0]], "relaxed_in": "r²SCAN", "starting_structure": "a measured one from the Crystallography Open Database"}, "ground_state": {"method": "r²SCAN", "program": "dft", "energy_above_hull_meV_per_atom": 0, "magnetic_order": "none"}, "notes_on_the_results": {"notes": ["The conductivity would be 20% higher without four-phonon scattering, and 1% lower in the relaxation-time approximation.", "Our own correction for the longest sound waves, which phono3py's mesh samples poorly, gives 7% of the conductivity.", "A separate calculation of its harmonic spectrum, by frozen waves, found no imaginary mode at its own wavevectors.", "The remaining notes are on the crystal's structure and ground state.", "In r²SCAN, a gap as narrow as this crystal's is often half the real one, or less."]}, "run_times": {"this_property": ["Drawing of randomly displaced supercells: 1 s on 4 vCPUs (AMD EPYC).", "r²SCAN single point, 66 runs: from 20 s (18 atoms, 24 k-points) to 69 s (27 atoms, 16 k-points) on 4 vCPUs, summing to 43 min.", "r²SCAN single point, 8 runs (30 atoms): from 14 s (16 k-points) to 75 s (30 k-points) on 16 vCPUs, summing to 3.9 min.", "r²SCAN DFPT permittivity and Born charges with their ground state (3 atoms, 6×6×6 k-mesh, 8×8×8 k-mesh for the field's response in a reduced basis): 30 s on 4 vCPUs (Intel Xeon).", "phono3py and FourPhonon, phonon Boltzmann transport with three-phonon scattering and randomly sampled four-phonon processes, after a fit of force constants to given forces (3 atoms, 4,913 three-phonon q-points): 72 s on 16 vCPUs (AMD EPYC).", "Together these used 4.3 vCPU-hours."]}}